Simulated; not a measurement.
{"step": "cyclo[CH2CH2CH2CHCH2CH2CHCH]* → cod* + H*", "abbreviations": {"cod": "1,5-cyclooctadiene, C8H12"}, "face": "Ir(100)", "about": "Part of a network of reactions for the thermal atomic layer deposition of Ir on itself. The slab was cut from the crystal at rev-vdW-DF2's lattice (a = 3.859 Å), and is 7.7 Å thick, with its lowest 60% of atoms held. In rev-vdW-DF2 its surface energy is 22% above that of the lowest face that was tried, (111). In rev-vdW-DF2's tests of this slab with Cl, CO and an adatom, a finer k-mesh than the energies' moved an energy of adsorption by up to 0.009 eV (0.5%), a wider cell (where the site was the same) by 0.02 eV (0.9%), and more held layers by 0.06 eV (3.3%), where the percentages are of those energies' mean size. This face is as it was cut. A real clean Ir(100) takes on a denser, nearly hexagonal top layer, which many adsorbates undo, and which wasn't calculated.", "method": "Plane-wave PAW DFT in our DFT code. rev-vdW-DF2 made the structures and vibrations, from starts that learned potentials proposed, and r²SCAN+rVV10, optB88-vdW and RPBE are single points on those structures. optB88-vdW is close kin to rev-vdW-DF2, so their agreement shows little, and RPBE has no dispersion, so it binds large fragments too weakly. A star marks what is adsorbed. Each fragment is alone in its cell on a clean face, where a film that grows is crowded and rough. Energies are electronic, with no zero-point energy unless they say so. The slab is Ir80, with its lowest 48 atoms held, in a cell of 1.19 nm² by 25 Å, with a dipole correction. Its k-mesh is 2×2 shifted for structures and 3×3 shifted for energies, which are extrapolated from a Gaussian smearing of 0.2 eV. Each energy had a search for lower electronic states. rev-vdW-DF2's also tested for a magnet, and the other methods have spin only where it found one. Wavenumbers are with the slab held still, so by the reduced mass the stretch of a bond to one of its atoms is too low, by up to about half where that atom is much the lighter. Reactants and products are each at their lowest found, and apart, from runs that aren't among those timed here. Atoms count as bonded within 1.22 times the sum of their covalent radii plus 0.1 Å, and hollows of different stacking aren't told apart.", "search": "The learned potential PET-MAD began 18 scans and 40 guesses with the bonds half made, and refined the lowest, which it also tried at 24 other places. Another learned potential climbed from 32 copies of the lowest tops. DFT tried 2 of the lowest paths, and a lower one may exist. Moves between sites and conformers are taken to be faster than the step. One calculator jumped between all these structures, which is the likely cause of any warning on its trajectory's energy.", "known_errors": ["Against 15 barriers of small molecules on Ru, Rh, Ir and NiAl, derived from measurements (three are those of functionals that match molecular beams, one of them RPBE), the mean absolute error was 0.41 eV (46% of the mean size) in rev-vdW-DF2, 0.50 (55%) in r²SCAN+rVV10, 0.35 (39%) in optB88-vdW and 0.16 (18%) in RPBE. On average rev-vdW-DF2 put the 7 from the gas 0.56 eV (77%) too low, the 5 splittings on the surface 0.29 eV (31%) too low and the 3 recombinations 0.28 eV (22%) too high. In rev-vdW-DF2, 29 differences between them of over 0.2 eV (0.87 on average) were 58% off, and 86% had the right sign. So rev-vdW-DF2 missed our pass mark (0.2 eV and 25%, with differences under 50% off and 85% right in sign). RPBE met it. Trends between faces are barely tested. No measured case had a halogen, a precursor or a large ligand, or was on Mo or a silicide.", "A random 162 steps were searched again on PET-MAD alone, about three times as hard and from another seed. In rev-vdW-DF2 its top was over 0.1 eV lower (about 14% of a typical barrier) in 24, and that much higher in 11. Only 10 of the lower ones were converged saddles that lead to the products, and those were at most 0.5 eV lower.", "As a test of the program alone, VASP made r²SCAN+rVV10 single points on the same structures for 1099 steps of smaller fragments without spin. Its barriers differed from our DFT code's by a mean 0.004 eV (0.6% of their mean size), and by at most 0.03."], "outcome": "The top is a saddle that was converged on DFT's forces, with a negative curvature along its mode. DFT relaxations from its two sides gave the structures before and after it. Those could stop at 0.05 eV/Å, so either may be a shelf and no true minimum.", "top_above_the_reactants_eV": {"rev-vdW-DF2": 0.43, "r²SCAN+rVV10": 0.42, "optB88-vdW": 0.51, "RPBE": 0.5, "range": "0.09 eV, 19% of their mean size (0.09 eV without RPBE)"}, "reaction_energy_eV": {"rev-vdW-DF2": -0.56, "r²SCAN+rVV10": -0.64, "optB88-vdW": -0.48, "RPBE": -0.45, "range": "0.19 eV, 36% of their mean size (0.16 eV without RPBE)", "signs": "agree"}, "rates": {"about": "By transition-state theory, at kT/h over the highest in free energy of the top and the two sides, with no tunnelling, diffusion or count of equivalent paths. Where two fragments meet, a constant is per site, and is to be multiplied by both coverages. The adsorbate's atoms vibrate harmonically on a rigid slab, with imaginary modes and those under 50 cm⁻¹ raised to that, which understates the entropy of what is loosely bound.", "°C": [200, 300, 400], "forward": {"rev-vdW-DF2_zero_point_change_to_the_top_eV": -0.1, "rev-vdW-DF2_prefactor_over_the_top_at_300_°C_per_s": "1.2e+13", "log10_rate_constant_per_s": {"rev-vdW-DF2": [9.5, 10.2, 10.7], "r²SCAN+rVV10": [9.7, 10.3, 10.8], "optB88-vdW": [8.7, 9.5, 10.1], "RPBE": [8.8, 9.6, 10.2], "range": [1.0, 0.8, 0.7], "range_without_RPBE": [1.0, 0.8, 0.7]}}, "backward": {"rev-vdW-DF2_zero_point_change_to_the_top_eV": 0.02, "rev-vdW-DF2_prefactor_over_the_top_at_300_°C_per_s": "7.0e+12", "log10_rate_constant_per_s": {"rev-vdW-DF2": [2.0, 3.9, 5.3], "r²SCAN+rVV10": [1.3, 3.3, 4.8], "optB88-vdW": [2.1, 4.0, 5.3], "RPBE": [2.5, 4.4, 5.6], "range": [1.2, 1.1, 0.8], "range_without_RPBE": [0.8, 0.7, 0.5]}}}, "in_rev-vdW-DF2": {"apart": {"cyclo[CH2CH2CH2CHCH2CH2CHCH]*": "C to 1 Ir (×3); H to 1 Ir", "cod*": "C to 1 Ir (×4)", "H*": "H to 2 Ir"}, "along_the_path": {"before": {"eV_against_the_top_on_the_structures_mesh": -0.22, "parting_C11–H13_Å": 1.17, "bonded": "C to 1 Ir (×3); H to 1 Ir"}, "top": {"eV_against_the_top_on_the_structures_mesh": 0.0, "parting_C11–H13_Å": 1.45, "bonded": "C to 1 Ir (×4); H to 1 Ir"}, "after": {"eV_against_the_top_on_the_structures_mesh": -0.89, "parting_C11–H13_Å": 2.49, "bonded": "C to 1 Ir (×4); H to 2 Ir"}}, "at_the_top": {"bonds_to_the_slab_Å": {"C1–Ir(s)": [2.15], "C3–Ir(s)": [2.16], "C11–Ir(s)": [2.4], "H13–Ir(s)": [1.64], "C14–Ir(s)": [2.13]}, "own_bonds_Å": {"C1–C3": 1.5, "C3–C5": 1.53, "C5–C8": 1.54, "C8–C11": 1.53, "C11–C14": 1.52, "C14–C16": 1.53, "C1–C19": 1.52, "C16–C19": 1.54}, "bader_charge_e": -0.04, "bader_charges_e": {"C1": -0.1, "C3": -0.11, "C5": 0.04, "C8": 0.05, "C11": -0.07, "C14": -0.1, "C16": 0.04, "C19": 0.05}, "work_function_eV": {"clean": 5.81, "with_it": 4.56}, "d_band_centre_of_the_bonded_atoms_when_clean_eV": -2.02, "largest_move_of_a_slab_atom_Å": 0.1, "wavenumbers_cm-1": "704i 80 93 109 187 206 225 256 294 307 332 375 403 488 519 595 627 667 736 760 790 801 826 886 944 957 975 990 1002 1029 1092 1116 1122 1157 1188 1199 1216 1233 1252 1258 1269 1295 1319 1329 1338 1344 1408 1412 1420 1444 2033 2803 2823 2841 2869 2885 2888 2928 2932 2940 2958 2971 2979", "structure_Å": "C1 0.00 0.00 2.11; H2 -0.33 -1.06 2.21; C3 1.50 0.02 2.11; H4 1.86 -1.03 2.19; C5 2.31 0.82 3.13; H6 3.36 0.80 2.79; H7 2.31 0.23 4.07; C8 1.94 2.26 3.50; H9 1.17 2.27 4.29; H10 2.84 2.72 3.94; C11 1.42 3.19 2.39; H12 1.73 4.23 2.59; H13 2.63 2.87 1.66; C14 -0.07 3.17 2.11; H15 -0.41 4.22 2.23; C16 -0.99 2.33 2.99; H17 -2.01 2.51 2.62; H18 -0.97 2.77 4.01; C19 -0.79 0.80 3.14; H20 -0.31 0.59 4.12; H21 -1.79 0.35 3.20; Ir(s) -0.58 0.27 0.06; Ir(s) 2.11 0.27 0.06; Ir(s) 2.14 3.03 0.10; Ir(s) -0.57 3.02 0.05"}}, "run_times": ["a search for a fragment's poses with the learned potential PET-MAD (101 atoms): 1,784 s on 16 vCPUs (Intel Xeon).", "a search for a step's saddles with the learned potential PET-MAD (101 atoms): 1,271 s on 16 vCPUs (Intel Xeon).", "rev-vdW-DF2 search for a saddle and its ends in our DFT code, with the learned potential PET-MAD choosing the steps (101 atoms): 939 s on 16 vCPUs (AMD EPYC).", "rev-vdW-DF2 relaxation of a slab in our DFT code (80 atoms): 58 s on 16 vCPUs (Intel Xeon).", "rev-vdW-DF2 single point on a slab in our DFT code, with a search for lower electronic states, 3 runs (80 to 101 atoms): 29 to 720 s each on 16 vCPUs (AMD EPYC, Intel Xeon).", "r²SCAN+rVV10 single point on a slab in our DFT code, with a search for lower electronic states, 2 runs (80 to 101 atoms): 193 to 484 s each on 16 vCPUs (AMD EPYC, Intel Xeon).", "optB88-vdW single point on a slab in our DFT code, with a search for lower electronic states, 2 runs (80 to 101 atoms): 49 to 244 s each on 16 vCPUs (AMD EPYC, Intel Xeon).", "RPBE single point on a slab in our DFT code, with a search for lower electronic states, 2 runs (80 to 101 atoms): 56 to 58 s each on 16 vCPUs (AMD EPYC).", "searches for saddles and their ends with a learned potential, and not DFT (101 atoms): 18 s on one shared H100.", "rev-vdW-DF2 force constants of an adsorbate by finite differences in our DFT code, 4 runs (101 atoms): 852 to 1,399 s each on 16 vCPUs (AMD EPYC, Intel Xeon)."]}